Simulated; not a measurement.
{"material": "amorphous ZrO₂ on monolayer WSe₂", "family": "amorphous insulators on monolayer channels", "design": {"channel": "WSe2", "host": "Zr", "guest": null, "share": 0.2, "nitrogen": 0}, "what": "one periodic stack of amorphous ZrO₂ and monolayer WSe₂, with two interfaces", "formula": "W12Zr39H8O82Se24", "method": "A stack is periodic, with one perfect trigonal prismatic sheet of 12 formula units between the two faces of a film of the insulator. The film was melted and quenched alone by the learned potential PET-MAD, with every mass set to 25 u, and four hydrogens on each face, which extra anions balance (two H₂O in an oxide). Restraints kept it within 21 Å, the anions apart, and each hydrogen on an anion near its face. That potential, with D3's dispersion, laid the sheet on the film and set the stack's height. Then r²SCAN+rVV10 relaxed its atoms for up to about eight steps at Γ, and r²SCAN at one other k-point lined up the sheet and the film's middle by the potentials at their atoms. The insulator's edges are medians over 6 cells of the glass alone, which PET-MAD quenched and r²SCAN relaxed. They are from PBE0 with 1/ε∞ of exact exchange, in one snapshot of PET-MAD's zero-point and 300 K vibrations. The sheet is cut from the 2H crystal, as r²SCAN+rVV10 relaxes that. Its edges are the free sheet's in HSE06, each moved as spin–orbit coupling moves r²SCAN's. The code is our DFT code, but for the crystal, the spin–orbit shifts and the glass's ε∞, which are VASP's.", "check_against_measurements": {"summary": "This method failed its check, against 20 barriers for holes by photoemission on MoS₂ and WS₂ of one or more layers. A change of insulator was 1.31 eV off (root mean square), where 0.5 was allowed and predicting no change gives 1.28. The values were 1.0 eV off, and the worst, one each of TiO₂ and ZnO, 2.5 eV. Three changes of channel on silica were 0.95 eV off, against 0.57. Six conduction edges by internal photoemission were from 0.4 eV too low to 1.4 eV too high. These figures are from before hydrogen was tethered to the anions in the melt. The channel's gap, which the barrier for electrons subtracts, is unchecked, as are the density, the permittivity and the bonds.", "properties": {}}, "caveats": ["The barriers rest on the dipoles of the film's faces, which the potential and the assumed amount of hydrogen set, and the standard errors leave that out. The potential feels no long-range field, and nothing keeps a film unpolarised. So a stack's barriers are for the film's middle, between faces whose own can differ by 2 eV. An insulator that is grown on a sheet may meet it quite differently, and its screening of the sheet's gap isn't included.", "A stack has a gap if r²SCAN gives it over 0.3 eV at its one k-point. The others are averaged in, and the mean is unsound if they are the majority.", "By our own rule, a cell is partly crystallised if its cations' strongest Bragg peak is over half a perfect crystal's. Glassy ones have 0.15 to 0.4 of it, and some lie between.", "The hybrid's gaps of these glasses can miss those of real films by about 2 eV either way. Silica's is 9.9 eV against a measured 8.9 (Afanas'ev and Stesmans, 2000).", "The quick quench leaves defects in some films, such as molecules of water, or silicon with under four anions."], "this_stack": {"electron_barrier_ev": 1.156, "hole_barrier_ev": 2.529, "r2scan_gap_at_one_k_point_ev": 2.27}, "mean_of_all_stacks": {"electron_barrier_ev": 1.111, "hole_barrier_ev": 2.574, "percent_with_a_gap": 100.0}, "partly_crystallised": false, "strongest_bragg_peak_of_the_cations": 0.216, "closest_pair_across_without_hydrogen": {"atoms": "Se–O", "angstrom": 3.11}, "hydrogens_on_no_anion": 0, "quench_ps": 14.7, "structure_from_learned_potential": {"lattice_angstrom": [[11.424, 0.0, 0.0], [-5.712, 9.894, 0.0], [0.0, 0.0, 25.204]], "sites_fractional": [["W", 0.1563, 0.666, 0.0683], ["Se", 0.8239, 0.3324, 0.0021], ["Se", 0.8238, 0.3333, 0.1339], ["W", 0.3237, 0.9994, 0.0685], ["Se", 0.9904, 0.6656, 0.0016], ["Se", 0.9888, 0.6664, 0.1337], ["W", 0.1573, 0.1675, 0.0674], ["Se", 0.8231, 0.8327, 0.0009], ["Se", 0.8209, 0.831, 0.1321], ["W", 0.3233, 0.4994, 0.0675], ["Se", 0.9901, 0.1665, 0.0017], ["Se", 0.9895, 0.1649, 0.1334], ["W", 0.4894, 0.8328, 0.0681], ["Se", 0.1567, 0.5001, 0.0018], ["Se", 0.1571, 0.4992, 0.134], ["W", 0.4901, 0.3335, 0.0676], ["Se", 0.1573, 0.9996, 0.0019], ["Se", 0.1565, 0.9999, 0.1325], ["W", 0.6554, 0.6648, 0.0665], ["Se", 0.3238, 0.3333, 0.0012], ["Se", 0.3233, 0.3331, 0.1336], ["W", 0.8227, 0.999, 0.0673], ["Se", 0.4886, 0.6669, 0.0014], ["Se", 0.4903, 0.6657, 0.1333], ["W", 0.6572, 0.1666, 0.068], ["Se", 0.3225, 0.8332, 0.0033], ["Se", 0.3232, 0.8325, 0.1345], ["W", 0.8231, 0.4992, 0.0675], ["Se", 0.4892, 0.1651, 0.0027], ["Se", 0.4908, 0.1674, 0.134], ["W", 0.9888, 0.8319, 0.0671], ["Se", 0.6568, 0.4982, 0.0008], ["Se", 0.6567, 0.5002, 0.1333], ["W", 0.9904, 0.3331, 0.068], ["Se", 0.6556, 0.9995, 0.0018], ["Se", 0.6571, 0.9994, 0.1337], ["Zr", 0.5316, 0.6299, 0.796], ["Zr", 0.7155, 0.8357, 0.588], ["O", 0.1389, 0.4376, 0.7847], ["O", 0.8825, 0.8506, 0.5519], ["Zr", 0.9484, 0.9496, 0.3092], ["O", 0.6506, 0.0152, 0.7225], ["Zr", 0.8773, 0.3711, 0.6758], ["O", 0.3567, 0.1547, 0.3738], ["O", 0.6973, 0.4719, 0.4439], ["O", 0.6077, 0.2248, 0.4062], ["O", 0.474, 0.0009, 0.6462], ["O", 0.328, 0.6521, 0.6436], ["O", 0.2941, 0.6407, 0.4492], ["O", 0.2012, 0.1629, 0.476], ["O", 0.146, 0.096, 0.6391], ["Zr", 0.7118, 0.3624, 0.5038], ["O", 0.5633, 0.04, 0.8153], ["Zr", 0.3488, 0.2057, 0.796], ["O", 0.0465, 0.866, 0.4346], ["Zr", 0.6882, 0.635, 0.3867], ["O", 0.6434, 0.7932, 0.6668], ["O", 0.6654, 0.1636, 0.5206], ["Zr", 0.5089, 0.5897, 0.6657], ["O", 0.5727, 0.741, 0.3974], ["O", 0.8073, 0.4594, 0.7896], ["O", 0.0651, 0.4145, 0.6389], ["O", 0.3773, 0.9492, 0.5462], ["Zr", 0.3397, 0.2499, 0.6507], ["Zr", 0.6878, 0.9613, 0.7905], ["O", 0.8335, 0.1993, 0.6325], ["Zr", 0.0149, 0.5137, 0.7958], ["O", 0.8144, 0.508, 0.6808], ["O", 0.0847, 0.4154, 0.5156], ["O", 0.1606, 0.8196, 0.6433], ["O", 0.36, 0.1687, 0.7188], ["O", 0.5461, 0.4227, 0.6623], ["O", 0.6102, 0.8027, 0.5115], ["O", 0.496, 0.2732, 0.4945], ["Zr", 0.7367, 0.5415, 0.6114], ["O", 0.8867, 0.0245, 0.7474], ["Zr", 0.0711, 0.7416, 0.3797], ["O", 0.0944, 0.9101, 0.3363], ["O", 0.6567, 0.616, 0.7272], ["Zr", 0.6836, 0.0074, 0.4898], ["O", 0.9993, 0.0617, 0.3893], ["Zr", 0.0318, 0.9021, 0.6133], ["O", 0.2538, 0.6896, 0.5496], ["O", 0.7218, 0.7995, 0.7899], ["Zr", 0.4966, 0.3282, 0.4136], ["O", 0.8845, 0.0889, 0.5095], ["O", 0.8903, 0.9754, 0.6383], ["O", 0.2724, 0.8387, 0.3895], ["O", 0.4893, 0.7883, 0.8025], ["O", 0.0803, 0.6829, 0.4651], ["O", 0.0955, 0.1756, 0.308], ["O", 0.3322, 0.895, 0.7395], ["Zr", 0.2036, 0.4842, 0.7042], ["O", 0.8344, 0.2925, 0.3414], ["O", 0.647, 0.2576, 0.8939], ["Zr", 0.4559, 0.0314, 0.3881], ["O", 0.3289, 0.0399, 0.8313], ["Zr", 0.7956, 0.4214, 0.3798], ["O", 0.1275, 0.9213, 0.545], ["Zr", 0.3201, 0.101, 0.5242], ["O", 0.6573, 0.2484, 0.6836], ["O", 0.1391, 0.7175, 0.8036], ["Zr", 0.2286, 0.4977, 0.5747], ["Zr", 0.7283, 0.2551, 0.8263], ["O", 0.0059, 0.8498, 0.7269], ["O", 0.8556, 0.7354, 0.6427], ["O", 0.3407, 0.7805, 0.891], ["Zr", 0.9275, 0.7544, 0.4956], ["Zr", 0.132, 0.782, 0.7252], ["Zr", 0.9455, 0.2036, 0.3541], ["O", 0.1266, 0.2609, 0.5711], ["O", 0.8298, 0.5739, 0.5394], ["O", 0.5719, 0.2421, 0.7782], ["Zr", 0.1628, 0.049, 0.404], ["O", 0.8649, 0.6313, 0.3668], ["Zr", 0.468, 0.6418, 0.4669], ["Zr", 0.2942, 0.8178, 0.4783], ["O", 0.6577, 0.9772, 0.579], ["O", 0.927, 0.4016, 0.8646], ["O", 0.6128, 0.6213, 0.5934], ["Zr", 0.5189, 0.0758, 0.7243], ["O", 0.8978, 0.3136, 0.7482], ["O", 0.4928, 0.4149, 0.7901], ["O", 0.0673, 0.3196, 0.4188], ["O", 0.8692, 0.3951, 0.4542], ["O", 0.0013, 0.3305, 0.2696], ["O", 0.6205, 0.4377, 0.3518], ["O", 0.8305, 0.1411, 0.8279], ["O", 0.0728, 0.5752, 0.715], ["Zr", 0.6482, 0.4235, 0.7365], ["O", 0.0302, 0.5434, 0.3721], ["O", 0.4896, 0.5931, 0.8729], ["Zr", 0.0807, 0.5017, 0.4441], ["O", 0.1055, 0.2685, 0.7056], ["Zr", 0.6416, 0.1398, 0.6033], ["O", 0.4078, 0.1867, 0.5953], ["O", 0.7178, 0.3529, 0.5882], ["Zr", 0.0632, 0.2277, 0.4917], ["O", 0.4966, 0.9287, 0.4493], ["O", 0.315, 0.4228, 0.643], ["Zr", 0.3596, 0.8766, 0.8241], ["Zr", 0.3251, 0.8241, 0.6111], ["Zr", 0.0105, 0.1845, 0.6347], ["O", 0.7622, 0.0557, 0.4112], ["O", 0.8251, 0.0399, 0.3073], ["O", 0.4836, 0.4985, 0.4257], ["O", 0.3952, 0.5658, 0.7341], ["O", 0.5293, 0.9647, 0.3332], ["O", 0.3145, 0.0089, 0.4565], ["O", 0.1722, 0.198, 0.8069], ["Zr", 0.8191, 0.8309, 0.7131], ["Zr", 0.0121, 0.2072, 0.7793], ["O", 0.7647, 0.7971, 0.3325], ["O", 0.3737, 0.5177, 0.53], ["Zr", 0.6635, 0.9149, 0.3563], ["O", 0.971, 0.9266, 0.2332], ["O", 0.7746, 0.7286, 0.4542], ["H", 0.0471, 0.9302, 0.2155], ["H", 0.9305, 0.3473, 0.2839], ["H", 0.9555, 0.2611, 0.2431], ["H", 0.1272, 0.2207, 0.2745], ["H", 0.9603, 0.3655, 0.8912], ["H", 0.4867, 0.522, 0.8941], ["H", 0.5582, 0.1874, 0.9043], ["H", 0.3788, 0.7224, 0.8958]]}, "structure_after_r2scan": {"lattice_angstrom": [[11.424, 0.0, 0.0], [-5.712, 9.894, 0.0], [0.0, 0.0, 25.204]], "sites_fractional": [["W", 0.1473, 0.7284, 0.0625], ["Se", 0.8136, 0.3947, 0.9965], ["Se", 0.8136, 0.3949, 0.1293], ["W", 0.3131, 0.061, 0.0634], ["Se", 0.9801, 0.728, 0.9963], ["Se", 0.9803, 0.7278, 0.1285], ["W", 0.147, 0.2283, 0.0629], ["Se", 0.813, 0.8944, 0.9961], ["Se", 0.8125, 0.8944, 0.129], ["W", 0.3135, 0.5616, 0.0627], ["Se", 0.9799, 0.2282, 0.9967], ["Se", 0.9797, 0.2279, 0.1291], ["W", 0.4795, 0.8946, 0.063], ["Se", 0.1469, 0.5615, 0.9962], ["Se", 0.1472, 0.562, 0.129], ["W", 0.4801, 0.3949, 0.0631], ["Se", 0.1472, 0.0615, 0.9966], ["Se", 0.1467, 0.0618, 0.1289], ["W", 0.647, 0.728, 0.0628], ["Se", 0.3135, 0.3946, 0.9966], ["Se", 0.3134, 0.3952, 0.1291], ["W", 0.8126, 0.0604, 0.0628], ["Se", 0.4809, 0.7286, 0.9969], ["Se", 0.4803, 0.7279, 0.1292], ["W", 0.6473, 0.2281, 0.0629], ["Se", 0.3137, 0.8962, 0.9967], ["Se", 0.3129, 0.894, 0.1295], ["W", 0.8135, 0.5609, 0.0627], ["Se", 0.4791, 0.2276, 0.9974], ["Se", 0.4807, 0.2283, 0.1294], ["W", 0.9793, 0.8948, 0.0627], ["Se", 0.6467, 0.5608, 0.9965], ["Se", 0.6472, 0.5616, 0.1291], ["W", 0.9803, 0.3955, 0.0628], ["Se", 0.6461, 0.0606, 0.9967], ["Se", 0.6467, 0.0611, 0.1292], ["Zr", 0.5264, 0.608, 0.7985], ["Zr", 0.7178, 0.8186, 0.591], ["O", 0.1355, 0.4133, 0.7848], ["O", 0.8846, 0.8318, 0.554], ["Zr", 0.9597, 0.9368, 0.3078], ["O", 0.6487, 0.9947, 0.7243], ["Zr", 0.8761, 0.3518, 0.675], ["O", 0.3646, 0.1363, 0.3761], ["O", 0.6998, 0.454, 0.4458], ["O", 0.6159, 0.2087, 0.4098], ["O", 0.4702, 0.983, 0.6497], ["O", 0.3353, 0.631, 0.6445], ["O", 0.298, 0.6259, 0.4511], ["O", 0.1989, 0.1419, 0.478], ["O", 0.1513, 0.079, 0.6348], ["Zr", 0.7155, 0.3449, 0.5056], ["O", 0.5633, 0.0214, 0.8165], ["Zr", 0.3486, 0.1881, 0.7984], ["O", 0.0447, 0.848, 0.4351], ["Zr", 0.6936, 0.6171, 0.3885], ["O", 0.6457, 0.775, 0.6697], ["O", 0.666, 0.1459, 0.5238], ["Zr", 0.5075, 0.5719, 0.6677], ["O", 0.5768, 0.7218, 0.3976], ["O", 0.8077, 0.4401, 0.7913], ["O", 0.0659, 0.3945, 0.6383], ["O", 0.3778, 0.9324, 0.5498], ["Zr", 0.343, 0.23, 0.6521], ["Zr", 0.6856, 0.94, 0.7921], ["O", 0.8315, 0.1793, 0.6328], ["Zr", 0.0143, 0.4931, 0.7962], ["O", 0.8141, 0.4898, 0.6825], ["O", 0.0894, 0.3986, 0.516], ["O", 0.1628, 0.7984, 0.6447], ["O", 0.3583, 0.1492, 0.7209], ["O", 0.5453, 0.4035, 0.6644], ["O", 0.6164, 0.7846, 0.5142], ["O", 0.498, 0.2548, 0.4965], ["Zr", 0.735, 0.5226, 0.6132], ["O", 0.8818, 0.9992, 0.75], ["Zr", 0.0743, 0.7242, 0.3807], ["O", 0.1001, 0.8926, 0.3371], ["O", 0.6546, 0.5953, 0.7294], ["Zr", 0.6846, 0.9881, 0.495], ["O", 0.0267, 0.0648, 0.383], ["Zr", 0.033, 0.881, 0.615], ["O", 0.257, 0.672, 0.5516], ["O", 0.717, 0.7763, 0.7929], ["Zr", 0.502, 0.3123, 0.416], ["O", 0.8873, 0.0758, 0.5212], ["O", 0.8939, 0.9574, 0.6407], ["O", 0.2759, 0.8267, 0.3927], ["O", 0.485, 0.7687, 0.8033], ["O", 0.0816, 0.6653, 0.4664], ["O", 0.1026, 0.1622, 0.2949], ["O", 0.3317, 0.8756, 0.7419], ["Zr", 0.2009, 0.459, 0.7047], ["O", 0.8483, 0.2789, 0.3415], ["O", 0.6436, 0.238, 0.8945], ["Zr", 0.4635, 0.0135, 0.3927], ["O", 0.3317, 0.0227, 0.8325], ["Zr", 0.7998, 0.4001, 0.3815], ["O", 0.1271, 0.896, 0.5458], ["Zr", 0.3205, 0.0839, 0.5276], ["O", 0.6563, 0.2284, 0.6852], ["O", 0.1391, 0.6968, 0.8046], ["Zr", 0.2343, 0.4787, 0.5754], ["Zr", 0.7276, 0.2351, 0.828], ["O", 0.0075, 0.8319, 0.7257], ["O", 0.8528, 0.7157, 0.6435], ["O", 0.3401, 0.7607, 0.8937], ["Zr", 0.9301, 0.7361, 0.4974], ["Zr", 0.1331, 0.7623, 0.7263], ["Zr", 0.9769, 0.2072, 0.3469], ["O", 0.1363, 0.249, 0.5707], ["O", 0.8281, 0.5555, 0.5409], ["O", 0.5718, 0.2244, 0.7799], ["Zr", 0.1719, 0.0296, 0.406], ["O", 0.8692, 0.6105, 0.3698], ["Zr", 0.474, 0.6278, 0.4677], ["Zr", 0.2935, 0.8001, 0.4819], ["O", 0.6468, 0.9517, 0.5837], ["O", 0.9278, 0.3788, 0.8648], ["O", 0.6117, 0.604, 0.5959], ["Zr", 0.5179, 0.0565, 0.7272], ["O", 0.8966, 0.2955, 0.7476], ["O", 0.493, 0.3962, 0.7928], ["O", 0.0681, 0.302, 0.4194], ["O", 0.8741, 0.3795, 0.456], ["O", 0.042, 0.3589, 0.2765], ["O", 0.6261, 0.4187, 0.3536], ["O", 0.8296, 0.1218, 0.8283], ["O", 0.0752, 0.5558, 0.7156], ["Zr", 0.6498, 0.4059, 0.7384], ["O", 0.0388, 0.5286, 0.3729], ["O", 0.4733, 0.5717, 0.8744], ["Zr", 0.0862, 0.4857, 0.4451], ["O", 0.0969, 0.2421, 0.7045], ["Zr", 0.6361, 0.1208, 0.6058], ["O", 0.4186, 0.1707, 0.5972], ["O", 0.7245, 0.3372, 0.5908], ["Zr", 0.0617, 0.2084, 0.4934], ["O", 0.4969, 0.9089, 0.4548], ["O", 0.3142, 0.4005, 0.6451], ["Zr", 0.3584, 0.8562, 0.8265], ["Zr", 0.3303, 0.8052, 0.6135], ["Zr", 0.0083, 0.166, 0.6313], ["O", 0.7668, 0.027, 0.4208], ["O", 0.8389, 0.0321, 0.312], ["O", 0.4867, 0.4808, 0.4271], ["O", 0.3915, 0.5431, 0.736], ["O", 0.5433, 0.9521, 0.3391], ["O", 0.3175, 0.9933, 0.4602], ["O", 0.1696, 0.1766, 0.8063], ["Zr", 0.8181, 0.8098, 0.7157], ["Zr", 0.0087, 0.1846, 0.7791], ["O", 0.7802, 0.7877, 0.3367], ["O", 0.3799, 0.5022, 0.5305], ["Zr", 0.6799, 0.9034, 0.3611], ["O", 0.964, 0.8926, 0.2334], ["O", 0.7755, 0.7092, 0.4562], ["H", 0.0303, 0.9059, 0.2071], ["H", 0.9626, 0.3668, 0.2856], ["H", 0.0289, 0.3211, 0.2411], ["H", 0.1306, 0.1978, 0.2598], ["H", 0.9612, 0.3383, 0.8896], ["H", 0.4648, 0.5014, 0.8977], ["H", 0.5507, 0.1752, 0.9031], ["H", 0.3712, 0.6955, 0.8946]]}, "definitions": "The barrier for holes is the channel's valence edge less the insulator's, and that for electrons is the insulator's conduction edge less the channel's. By our own rule, the glass's valence edge passes over one filled level for every 20 anions, which in oxides usually puts it 0.2 to 0.7 eV under the highest, and with nitrogen can put it further. Its conduction edge passes over up to as many empty levels that are spread over fewer than ten atoms.", "run_times": ["r²SCAN and HSE06 on the channel in our DFT code, 2 runs (3 to 12 atoms): 24 to 45 s each on 16 vCPUs (AMD EPYC, Intel Xeon).", "melt, quench and vibrations of the glass with PET-MAD, 6 runs (99 atoms): 888 to 1,535 s each on 4 vCPUs (AMD EPYC, Intel Xeon).", "r²SCAN relaxation of the glass in our DFT code, 6 runs (99 atoms): 70 to 394 s each on 16 vCPUs (AMD EPYC, Intel Xeon).", "levels of the glass in our DFT code, once with HSE06 and twice with dielectric-dependent PBE0, 6 runs (99 atoms): 195 to 486 s each on 16 vCPUs (AMD EPYC, Intel Xeon).", "melt and quench of the film with PET-MAD, 16 runs (129 atoms): 1,413 to 2,103 s each on 4 vCPUs (AMD EPYC).", "relaxation of the sheet on the film with PET-MAD and D3, 16 runs (165 atoms): 220 to 717 s each on 4 vCPUs (AMD EPYC, Intel Xeon).", "r²SCAN+rVV10 relaxation of the stack in our DFT code, 16 runs (165 atoms): 67 to 213 s each on 16 vCPUs (AMD EPYC, Intel Xeon)."]}